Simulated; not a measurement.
{"material": "amorphous La₀.₈Nb₀.₂O₁.₇ on GaN", "family": "amorphous insulators on GaN and silicon carbide", "design": {"channel": "GaN", "host": "La", "guest": "Nb", "share": 0.2, "nitrogen": 0}, "what": "one periodic stack of amorphous La₀.₈Nb₀.₂O₁.₇ and GaN(0001), with two interfaces", "formula": "Ga120La29Nb7H18N120O70", "method": "Quenched from the melt with the learned potential PET-MAD, and partly relaxed in r²SCAN with the channel's inner planes held. The barriers use this stack's line-up, HSE06 edges for the channel, and dielectric-dependent PBE0 edges for the vibrating glass. The channel is two mirrored halves, whose backs are capped with hydrogen and face each other across a gap.", "check_against_measurements": {"summary": "Barriers for holes were compared with 18 photoemission values from three groups, mostly of simple oxides on GaN. A change of insulator within one group's values was 0.63 eV off, against 1.03 eV for predicting no change, but among the metal oxides alone it was hardly better than predicting no change. Barriers for electrons failed the same check (1.6 eV off, no better than no change), and oxynitrides, the interface's own dipole and the other properties are unchecked.", "properties": {"barrier for holes": {"bar": "missed, with an error in a change of 0.63 eV, where 0.5 was allowed and predicting no change gives 1.03", "least_change_taken_as_resolved": "0.65 eV"}}, "failed": {"barrier for electrons": "an error in a change of 1.63 eV, against a bar of 0.50 and 1.60 for predicting no change"}}, "known_limit": "Against 12 measured cases on GaN and SiC, ten of this method's conduction edges were within about 0.8 eV, as often high as low. MgO's was about 3 eV too low, and that of an oxide of Al and Ti 1.5 eV too high. So a change in the barrier for electrons between insulators was no better than predicting none.", "caveats": ["By our own rule, a cell is partly crystallised if its cations' strongest Bragg peak is over half a perfect crystal's. Glassy ones have 0.15 to 0.4 of it, and some lie between.", "The hybrid's gaps of these glasses can miss those of real films by about 2 eV either way. Silica's is 9.9 eV against a measured 8.9 (Afanas'ev and Stesmans, 2000), and MgO's barriers on GaN are 2.3 eV for holes and 0.1 for electrons, against a measured 1.2 and 2.8 (Supardan and colleagues, 2019)."], "against_photoemission": "This very pair wasn't compared. In the check's La₂O₃ on GaN, the barrier for holes is 0.97 eV below one group's measured value. This design may miss by another amount.", "quench_ps": 14.1, "partly_crystallised": false, "strongest_bragg_peak_of_the_cations": 0.375, "barriers_ev": {"electrons": 1.707, "holes": 0.565}, "r2scan_gap_at_one_k_point_ev": 2.422, "largest_force_left_ev_angstrom": 0.141, "structure_from_learned_potential": {"lattice_angstrom": [[9.567, 5.524, 0.0], [-9.567, 5.524, 0.0], [0.0, 0.0, 46.663]], "sites_fractional": [["Ga", 0.0026, 0.5038, 0.6002], ["Ga", 0.1617, 0.8332, 0.604], ["Ga", 0.9903, 0.9931, 0.6035], ["Ga", 0.1619, 0.3223, 0.6058], ["Ga", 0.3316, 0.6599, 0.6017], ["Ga", 0.3347, 0.1642, 0.6047], ["Ga", 0.4974, 0.4987, 0.5913], ["Ga", 0.6611, 0.8344, 0.6], ["Ga", 0.4939, 0.9947, 0.6016], ["Ga", 0.669, 0.3358, 0.5911], ["Ga", 0.8171, 0.6553, 0.6012], ["Ga", 0.8333, 0.172, 0.6038], ["N", 0.1702, 0.671, 0.5879], ["N", 0.3295, 0.999, 0.5884], ["N", 0.1648, 0.1591, 0.5898], ["N", 0.3252, 0.4897, 0.5876], ["N", 0.4939, 0.83, 0.587], ["N", 0.4976, 0.3305, 0.5868], ["N", 0.6616, 0.6683, 0.5852], ["N", 0.8297, 0.0034, 0.5885], ["N", 0.6636, 0.1647, 0.5878], ["N", 0.8348, 0.5011, 0.5853], ["N", 0.9893, 0.8247, 0.5894], ["N", 0.0014, 0.3332, 0.5888], ["Ga", 0.1679, 0.6687, 0.5461], ["Ga", 0.3321, 0.9993, 0.5465], ["Ga", 0.1662, 0.1657, 0.5472], ["Ga", 0.3285, 0.4986, 0.5449], ["Ga", 0.4988, 0.8326, 0.5455], ["Ga", 0.4971, 0.3303, 0.5434], ["Ga", 0.6688, 0.6695, 0.5437], ["Ga", 0.8341, 0.0012, 0.5462], ["Ga", 0.6667, 0.163, 0.5448], ["Ga", 0.8366, 0.5029, 0.5437], ["Ga", 0.9998, 0.8332, 0.5467], ["Ga", 0.0005, 0.3328, 0.5466], ["N", 0.0, 0.5, 0.5319], ["N", 0.1667, 0.8333, 0.5319], ["N", 0.0, 0.0, 0.5319], ["N", 0.1667, 0.3333, 0.5319], ["N", 0.3333, 0.6667, 0.5319], ["N", 0.3333, 0.1667, 0.5319], ["N", 0.5, 0.5, 0.5319], ["N", 0.6667, 0.8333, 0.5319], ["N", 0.5, 0.0, 0.5319], ["N", 0.6667, 0.3333, 0.5319], ["N", 0.8333, 0.6667, 0.5319], ["N", 0.8333, 0.1667, 0.5319], ["Ga", 0.0, 0.5, 0.49], ["Ga", 0.1667, 0.8333, 0.49], ["Ga", 0.0, 0.0, 0.49], ["Ga", 0.1667, 0.3333, 0.49], ["Ga", 0.3333, 0.6667, 0.49], ["Ga", 0.3333, 0.1667, 0.49], ["Ga", 0.5, 0.5, 0.49], ["Ga", 0.6667, 0.8333, 0.49], ["Ga", 0.5, 0.0, 0.49], ["Ga", 0.6667, 0.3333, 0.49], ["Ga", 0.8333, 0.6667, 0.49], ["Ga", 0.8333, 0.1667, 0.49], ["N", 0.1667, 0.6667, 0.4763], ["N", 0.3333, 1.0, 0.4763], ["N", 0.1667, 0.1667, 0.4763], ["N", 0.3333, 0.5, 0.4763], ["N", 0.5, 0.8333, 0.4763], ["N", 0.5, 0.3333, 0.4763], ["N", 0.6667, 0.6667, 0.4763], ["N", 0.8333, 1.0, 0.4763], ["N", 0.6667, 0.1667, 0.4763], ["N", 0.8333, 0.5, 0.4763], ["N", 0.0, 0.8333, 0.4763], ["N", 1.0, 0.3333, 0.4763], ["Ga", 0.1667, 0.6667, 0.4343], ["Ga", 0.3333, 1.0, 0.4343], ["Ga", 0.1667, 0.1667, 0.4343], ["Ga", 0.3333, 0.5, 0.4343], ["Ga", 0.5, 0.8333, 0.4343], ["Ga", 0.5, 0.3333, 0.4343], ["Ga", 0.6667, 0.6667, 0.4343], ["Ga", 0.8333, 1.0, 0.4343], ["Ga", 0.6667, 0.1667, 0.4343], ["Ga", 0.8333, 0.5, 0.4343], ["Ga", 0.0, 0.8333, 0.4343], ["Ga", 1.0, 0.3333, 0.4343], ["N", 0.0, 0.5, 0.4206], ["N", 0.1667, 0.8333, 0.4206], ["N", 0.0, 0.0, 0.4206], ["N", 0.1667, 0.3333, 0.4206], ["N", 0.3333, 0.6667, 0.4206], ["N", 0.3333, 0.1667, 0.4206], ["N", 0.5, 0.5, 0.4206], ["N", 0.6667, 0.8333, 0.4206], ["N", 0.5, 0.0, 0.4206], ["N", 0.6667, 0.3333, 0.4206], ["N", 0.8333, 0.6667, 0.4206], ["N", 0.8333, 0.1667, 0.4206], ["Ga", 0.0, 0.5, 0.3787], ["Ga", 0.1667, 0.8333, 0.3787], ["Ga", 0.0, 0.0, 0.3787], ["Ga", 0.1667, 0.3333, 0.3787], ["Ga", 0.3333, 0.6667, 0.3787], ["Ga", 0.3333, 0.1667, 0.3787], ["Ga", 0.5, 0.5, 0.3787], ["Ga", 0.6667, 0.8333, 0.3787], ["Ga", 0.5, 0.0, 0.3787], ["Ga", 0.6667, 0.3333, 0.3787], ["Ga", 0.8333, 0.6667, 0.3787], ["Ga", 0.8333, 0.1667, 0.3787], ["N", 0.1667, 0.6667, 0.3649], ["N", 0.3333, 1.0, 0.3649], ["N", 0.1667, 0.1667, 0.3649], ["N", 0.3333, 0.5, 0.3649], ["N", 0.5, 0.8333, 0.3649], ["N", 0.5, 0.3333, 0.3649], ["N", 0.6667, 0.6667, 0.3649], ["N", 0.8333, 1.0, 0.3649], ["N", 0.6667, 0.1667, 0.3649], ["N", 0.8333, 0.5, 0.3649], ["N", 0.0, 0.8333, 0.3649], ["N", 1.0, 0.3333, 0.3649], ["H", 0.3333, 1.0, 0.3431], ["H", 0.1667, 0.1667, 0.3431], ["H", 0.3333, 0.5, 0.3431], ["H", 0.5, 0.8333, 0.3431], ["H", 0.6667, 0.6667, 0.3431], ["H", 0.6667, 0.1667, 0.3431], ["H", 0.8333, 0.5, 0.3431], ["H", 0.0, 0.8333, 0.3431], ["H", 1.0, 0.3333, 0.3431], ["Ga", 0.999, 0.4955, 0.9973], ["Ga", 0.1646, 0.8295, 0.9979], ["Ga", 0.0066, 0.0024, 0.9993], ["Ga", 0.1702, 0.3308, 0.9997], ["Ga", 0.3322, 0.6655, 0.0018], ["Ga", 0.3328, 0.1632, 0.9992], ["Ga", 0.4977, 0.5003, 0.0112], ["Ga", 0.666, 0.8322, 0.0013], ["Ga", 0.5001, 0.9925, 0.9985], ["Ga", 0.6689, 0.3285, 0.0013], ["Ga", 0.8283, 0.6608, 0.9998], ["Ga", 0.8342, 0.1629, 0.9989], ["N", 0.163, 0.663, 0.013], ["N", 0.3339, 0.9972, 0.0123], ["N", 0.1707, 0.1664, 0.0143], ["N", 0.3298, 0.4981, 0.0157], ["N", 0.4996, 0.8303, 0.0149], ["N", 0.4999, 0.3316, 0.0137], ["N", 0.6666, 0.6669, 0.0154], ["N", 0.8364, 0.9977, 0.0131], ["N", 0.6653, 0.1598, 0.0134], ["N", 0.8346, 0.4968, 0.0136], ["N", 0.9975, 0.8303, 0.0124], ["N", 0.0022, 0.3308, 0.0124], ["Ga", 0.1649, 0.6661, 0.0551], ["Ga", 0.3334, 0.9988, 0.0548], ["Ga", 0.1671, 0.1666, 0.0557], ["Ga", 0.3298, 0.4997, 0.0576], ["Ga", 0.5, 0.8336, 0.0561], ["Ga", 0.4998, 0.3299, 0.0569], ["Ga", 0.6699, 0.6698, 0.0574], ["Ga", 0.8347, 0.0007, 0.0553], ["Ga", 0.6665, 0.1646, 0.0554], ["Ga", 0.8346, 0.4999, 0.0554], ["Ga", 0.0005, 0.8336, 0.0549], ["Ga", 1.0, 0.3334, 0.0548], ["N", 0.0, 0.5, 0.0694], ["N", 0.1667, 0.8333, 0.0694], ["N", 0.0, 0.0, 0.0694], ["N", 0.1667, 0.3333, 0.0694], ["N", 0.3333, 0.6667, 0.0694], ["N", 0.3333, 0.1667, 0.0694], ["N", 0.5, 0.5, 0.0694], ["N", 0.6667, 0.8333, 0.0694], ["N", 0.5, 0.0, 0.0694], ["N", 0.6667, 0.3333, 0.0694], ["N", 0.8333, 0.6667, 0.0694], ["N", 0.8333, 0.1667, 0.0694], ["Ga", 0.0, 0.5, 0.1113], ["Ga", 0.1667, 0.8333, 0.1113], ["Ga", 0.0, 0.0, 0.1113], ["Ga", 0.1667, 0.3333, 0.1113], ["Ga", 0.3333, 0.6667, 0.1113], ["Ga", 0.3333, 0.1667, 0.1113], ["Ga", 0.5, 0.5, 0.1113], ["Ga", 0.6667, 0.8333, 0.1113], ["Ga", 0.5, 0.0, 0.1113], ["Ga", 0.6667, 0.3333, 0.1113], ["Ga", 0.8333, 0.6667, 0.1113], ["Ga", 0.8333, 0.1667, 0.1113], ["N", 0.1667, 0.6667, 0.125], ["N", 0.3333, 1.0, 0.125], ["N", 0.1667, 0.1667, 0.125], ["N", 0.3333, 0.5, 0.125], ["N", 0.5, 0.8333, 0.125], ["N", 0.5, 0.3333, 0.125], ["N", 0.6667, 0.6667, 0.125], ["N", 0.8333, 1.0, 0.125], ["N", 0.6667, 0.1667, 0.125], ["N", 0.8333, 0.5, 0.125], ["N", 0.0, 0.8333, 0.125], ["N", 1.0, 0.3333, 0.125], ["Ga", 0.1667, 0.6667, 0.167], ["Ga", 0.3333, 1.0, 0.167], ["Ga", 0.1667, 0.1667, 0.167], ["Ga", 0.3333, 0.5, 0.167], ["Ga", 0.5, 0.8333, 0.167], ["Ga", 0.5, 0.3333, 0.167], ["Ga", 0.6667, 0.6667, 0.167], ["Ga", 0.8333, 1.0, 0.167], ["Ga", 0.6667, 0.1667, 0.167], ["Ga", 0.8333, 0.5, 0.167], ["Ga", 0.0, 0.8333, 0.167], ["Ga", 1.0, 0.3333, 0.167], ["N", 0.0, 0.5, 0.1807], ["N", 0.1667, 0.8333, 0.1807], ["N", 0.0, 0.0, 0.1807], ["N", 0.1667, 0.3333, 0.1807], ["N", 0.3333, 0.6667, 0.1807], ["N", 0.3333, 0.1667, 0.1807], ["N", 0.5, 0.5, 0.1807], ["N", 0.6667, 0.8333, 0.1807], ["N", 0.5, 0.0, 0.1807], ["N", 0.6667, 0.3333, 0.1807], ["N", 0.8333, 0.6667, 0.1807], ["N", 0.8333, 0.1667, 0.1807], ["Ga", 0.0, 0.5, 0.2226], ["Ga", 0.1667, 0.8333, 0.2226], ["Ga", 0.0, 0.0, 0.2226], ["Ga", 0.1667, 0.3333, 0.2226], ["Ga", 0.3333, 0.6667, 0.2226], ["Ga", 0.3333, 0.1667, 0.2226], ["Ga", 0.5, 0.5, 0.2226], ["Ga", 0.6667, 0.8333, 0.2226], ["Ga", 0.5, 0.0, 0.2226], ["Ga", 0.6667, 0.3333, 0.2226], ["Ga", 0.8333, 0.6667, 0.2226], ["Ga", 0.8333, 0.1667, 0.2226], ["N", 0.1667, 0.6667, 0.2364], ["N", 0.3333, 1.0, 0.2364], ["N", 0.1667, 0.1667, 0.2364], ["N", 0.3333, 0.5, 0.2364], ["N", 0.5, 0.8333, 0.2364], ["N", 0.5, 0.3333, 0.2364], ["N", 0.6667, 0.6667, 0.2364], ["N", 0.8333, 1.0, 0.2364], ["N", 0.6667, 0.1667, 0.2364], ["N", 0.8333, 0.5, 0.2364], ["N", 0.0, 0.8333, 0.2364], ["N", 1.0, 0.3333, 0.2364], ["H", 0.3333, 1.0, 0.2582], ["H", 0.1667, 0.1667, 0.2582], ["H", 0.3333, 0.5, 0.2582], ["H", 0.5, 0.8333, 0.2582], ["H", 0.6667, 0.6667, 0.2582], ["H", 0.6667, 0.1667, 0.2582], ["H", 0.8333, 0.5, 0.2582], ["H", 0.0, 0.8333, 0.2582], ["H", 1.0, 0.3333, 0.2582], ["O", 0.136, 0.6292, 0.6919], ["La", 0.6568, 0.6696, 0.8809], ["La", 0.5576, 0.4461, 0.9427], ["O", 0.5461, 0.1655, 0.8935], ["La", 0.7292, 0.8706, 0.8048], ["O", 0.5061, 0.9998, 0.6407], ["O", 0.6617, 0.1354, 0.7545], ["O", 0.5675, 0.7595, 0.8501], ["O", 0.8899, 0.0098, 0.8765], ["Nb", 0.493, 0.7801, 0.9367], ["O", 0.8697, 0.8142, 0.7785], ["O", 0.931, 0.0467, 0.709], ["O", 0.1526, 0.3009, 0.6448], ["O", 0.8838, 0.111, 0.7877], ["Nb", 0.1116, 0.5287, 0.7956], ["La", 0.8506, 0.9896, 0.9297], ["O", 0.9355, 0.4184, 0.7759], ["La", 0.3414, 0.8, 0.667], ["O", 0.806, 0.4155, 0.6831], ["O", 0.5208, 0.1883, 0.8246], ["O", 0.1152, 0.719, 0.7852], ["La", 0.4464, 0.6383, 0.7463], ["O", 0.4986, 0.6239, 0.9207], ["La", 0.7608, 0.2162, 0.802], ["O", 0.5861, 0.4634, 0.8564], ["O", 0.33, 0.7574, 0.9123], ["O", 0.0629, 0.2316, 0.9139], ["O", 0.5923, 0.9811, 0.8125], ["O", 0.8937, 0.6171, 0.7406], ["La", 0.1817, 0.6748, 0.8648], ["O", 0.9741, 0.5318, 0.8303], ["La", 0.958, 0.6718, 0.9296], ["O", 0.9986, 0.5309, 0.6382], ["O", 0.7237, 0.4846, 0.9099], ["O", 0.668, 0.8785, 0.7485], ["O", 0.8031, 0.2194, 0.8541], ["La", 0.8732, 0.626, 0.7932], ["O", 0.5244, 0.2685, 0.7095], ["O", 0.8679, 0.783, 0.8435], ["O", 0.9744, 0.4845, 0.8982], ["O", 0.8277, 0.1567, 0.9596], ["La", 0.3878, 0.2095, 0.8665], ["La", 0.7757, 0.9879, 0.6699], ["O", 0.2216, 0.476, 0.8726], ["La", 0.7844, 0.2922, 0.9305], ["O", 0.1341, 0.0763, 0.853], ["La", 0.3934, 0.5393, 0.8296], ["La", 0.7802, 0.4195, 0.8649], ["O", 0.1759, 0.0465, 0.9089], ["O", 0.6365, 0.0791, 0.6976], ["O", 0.989, 0.4836, 0.9575], ["Nb", 0.9954, 0.9076, 0.8704], ["La", 0.0369, 0.2436, 0.8595], ["O", 0.5021, 0.7969, 0.702], ["La", 0.781, 0.3701, 0.7313], ["La", 0.157, 0.0637, 0.6704], ["O", 0.3771, 0.189, 0.6435], ["La", 0.3367, 0.9748, 0.9285], ["O", 0.0421, 0.0453, 0.9603], ["La", 0.1397, 0.7298, 0.7343], ["La", 0.9332, 0.6589, 0.6683], ["O", 0.8699, 0.8068, 0.906], ["La", 0.5825, 0.9928, 0.8648], ["Nb", 0.4012, 0.3186, 0.7248], ["O", 0.344, 0.651, 0.963], ["O", 0.3999, 0.8668, 0.7488], ["O", 0.22, 0.3475, 0.9613], ["O", 0.3504, 0.9166, 0.8521], ["O", 0.3402, 0.1744, 0.9591], ["O", 0.6455, 0.8114, 0.6388], ["O", 0.6662, 0.3877, 0.784], ["O", 0.156, 0.8263, 0.9586], ["La", 0.0219, 0.2144, 0.7477], ["O", 0.965, 0.9794, 0.6429], ["O", 0.6232, 0.918, 0.91], ["Nb", 0.4729, 0.2763, 0.7949], ["O", 0.485, 0.9497, 0.9594], ["O", 0.96, 0.325, 0.7188], ["O", 0.7345, 0.5811, 0.6364], ["O", 0.5342, 0.6569, 0.7906], ["Nb", 0.1987, 0.1925, 0.9335], ["La", 0.3617, 0.9167, 0.8025], ["O", 0.7813, 0.6314, 0.9621], ["O", 0.1283, 0.3852, 0.8131], ["O", 0.4279, 0.4779, 0.7061], ["O", 0.6489, 0.3152, 0.9622], ["O", 0.36, 0.3094, 0.8199], ["O", 0.356, 0.3227, 0.9109], ["O", 0.344, 0.6349, 0.6406], ["O", 0.3702, 0.1176, 0.774], ["O", 0.7454, 0.7223, 0.6892], ["O", 0.2164, 0.1938, 0.719], ["La", 0.8697, 0.8299, 0.7292], ["O", 0.1604, 0.8492, 0.6436], ["Nb", 0.5806, 0.9706, 0.7325], ["La", 0.1829, 0.4882, 0.9256], ["La", 0.034, 0.3957, 0.6704], ["O", 0.2768, 0.6679, 0.8187], ["O", 0.0771, 0.8642, 0.7037], ["O", 0.214, 0.5493, 0.7607], ["O", 0.4304, 0.3927, 0.7615], ["La", 0.6096, 0.2214, 0.6625], ["La", 0.5559, 0.6064, 0.6625], ["O", 0.0754, 0.7949, 0.883], ["O", 0.8189, 0.1912, 0.6432], ["O", 0.6537, 0.8257, 0.9618]]}, "structure_after_r2scan": {"lattice_angstrom": [[9.567, 5.524, 0.0], [-9.567, 5.524, 0.0], [0.0, 0.0, 46.663]], "sites_fractional": [["Ga", 0.0033, 0.5054, 0.6], ["Ga", 0.164, 0.8334, 0.604], ["Ga", 0.9934, 0.9943, 0.6039], ["Ga", 0.1638, 0.3238, 0.6059], ["Ga", 0.3327, 0.6614, 0.6022], ["Ga", 0.3355, 0.1647, 0.6052], ["Ga", 0.5006, 0.5006, 0.5933], ["Ga", 0.6623, 0.8356, 0.6005], ["Ga", 0.4958, 0.9974, 0.6016], ["Ga", 0.6699, 0.337, 0.5918], ["Ga", 0.8173, 0.6558, 0.6017], ["Ga", 0.8347, 0.1739, 0.6038], ["N", 0.1719, 0.6715, 0.5875], ["N", 0.3309, 0.0006, 0.5882], ["N", 0.1663, 0.1605, 0.5897], ["N", 0.3282, 0.4916, 0.5879], ["N", 0.4954, 0.8318, 0.587], ["N", 0.4985, 0.3316, 0.5868], ["N", 0.663, 0.6701, 0.5853], ["N", 0.8319, 0.0046, 0.5886], ["N", 0.6655, 0.1666, 0.5874], ["N", 0.8349, 0.5024, 0.5852], ["N", 0.9905, 0.8251, 0.5894], ["N", 0.0033, 0.3351, 0.5886], ["Ga", 0.1684, 0.669, 0.5462], ["Ga", 0.3322, 0.9997, 0.5467], ["Ga", 0.1664, 0.1657, 0.5475], ["Ga", 0.3293, 0.4987, 0.5456], ["Ga", 0.4989, 0.8328, 0.5459], ["Ga", 0.497, 0.3307, 0.5441], ["Ga", 0.6684, 0.6694, 0.5442], ["Ga", 0.8343, 0.0013, 0.5467], ["Ga", 0.6669, 0.1635, 0.5451], ["Ga", 0.8363, 0.5029, 0.544], ["Ga", 0.9997, 0.833, 0.5471], ["Ga", 0.0008, 0.333, 0.5468], ["N", 0.0, 0.5, 0.5319], ["N", 0.1667, 0.8333, 0.5319], ["N", 0.0, 0.0, 0.5319], ["N", 0.1667, 0.3333, 0.5319], ["N", 0.3333, 0.6667, 0.5319], ["N", 0.3333, 0.1667, 0.5319], ["N", 0.5, 0.5, 0.5319], ["N", 0.6667, 0.8333, 0.5319], ["N", 0.5, 0.0, 0.5319], ["N", 0.6667, 0.3333, 0.5319], ["N", 0.8333, 0.6667, 0.5319], ["N", 0.8333, 0.1667, 0.5319], ["Ga", 0.0, 0.5, 0.49], ["Ga", 0.1667, 0.8333, 0.49], ["Ga", 0.0, 0.0, 0.49], ["Ga", 0.1667, 0.3333, 0.49], ["Ga", 0.3333, 0.6667, 0.49], ["Ga", 0.3333, 0.1667, 0.49], ["Ga", 0.5, 0.5, 0.49], ["Ga", 0.6667, 0.8333, 0.49], ["Ga", 0.5, 0.0, 0.49], ["Ga", 0.6667, 0.3333, 0.49], ["Ga", 0.8333, 0.6667, 0.49], ["Ga", 0.8333, 0.1667, 0.49], ["N", 0.1667, 0.6667, 0.4763], ["N", 0.3333, 1.0, 0.4763], ["N", 0.1667, 0.1667, 0.4763], ["N", 0.3333, 0.5, 0.4763], ["N", 0.5, 0.8333, 0.4763], ["N", 0.5, 0.3333, 0.4763], ["N", 0.6667, 0.6667, 0.4763], ["N", 0.8333, 1.0, 0.4763], ["N", 0.6667, 0.1667, 0.4763], ["N", 0.8333, 0.5, 0.4763], ["N", 0.0, 0.8333, 0.4763], ["N", 1.0, 0.3333, 0.4763], ["Ga", 0.1667, 0.6667, 0.4343], ["Ga", 0.3333, 1.0, 0.4343], ["Ga", 0.1667, 0.1667, 0.4343], ["Ga", 0.3333, 0.5, 0.4343], ["Ga", 0.5, 0.8333, 0.4343], ["Ga", 0.5, 0.3333, 0.4343], ["Ga", 0.6667, 0.6667, 0.4343], ["Ga", 0.8333, 1.0, 0.4343], ["Ga", 0.6667, 0.1667, 0.4343], ["Ga", 0.8333, 0.5, 0.4343], ["Ga", 0.0, 0.8333, 0.4343], ["Ga", 1.0, 0.3333, 0.4343], ["N", 0.0, 0.5, 0.4206], ["N", 0.1667, 0.8333, 0.4206], ["N", 0.0, 0.0, 0.4206], ["N", 0.1667, 0.3333, 0.4206], ["N", 0.3333, 0.6667, 0.4206], ["N", 0.3333, 0.1667, 0.4206], ["N", 0.5, 0.5, 0.4206], ["N", 0.6667, 0.8333, 0.4206], ["N", 0.5, 0.0, 0.4206], ["N", 0.6667, 0.3333, 0.4206], ["N", 0.8333, 0.6667, 0.4206], ["N", 0.8333, 0.1667, 0.4206], ["Ga", 0.0, 0.5, 0.3787], ["Ga", 0.1667, 0.8333, 0.3787], ["Ga", 0.0, 0.0, 0.3787], ["Ga", 0.1667, 0.3333, 0.3787], ["Ga", 0.3333, 0.6667, 0.3787], ["Ga", 0.3333, 0.1667, 0.3787], ["Ga", 0.5, 0.5, 0.3787], ["Ga", 0.6667, 0.8333, 0.3787], ["Ga", 0.5, 0.0, 0.3787], ["Ga", 0.6667, 0.3333, 0.3787], ["Ga", 0.8333, 0.6667, 0.3787], ["Ga", 0.8333, 0.1667, 0.3787], ["N", 0.1667, 0.6667, 0.3649], ["N", 0.3333, 1.0, 0.3649], ["N", 0.1667, 0.1667, 0.3649], ["N", 0.3333, 0.5, 0.3649], ["N", 0.5, 0.8333, 0.3649], ["N", 0.5, 0.3333, 0.3649], ["N", 0.6667, 0.6667, 0.3649], ["N", 0.8333, 1.0, 0.3649], ["N", 0.6667, 0.1667, 0.3649], ["N", 0.8333, 0.5, 0.3649], ["N", 0.0, 0.8333, 0.3649], ["N", 1.0, 0.3333, 0.3649], ["H", 0.3333, 1.0, 0.3431], ["H", 0.1667, 0.1667, 0.3431], ["H", 0.3333, 0.5, 0.3431], ["H", 0.5, 0.8333, 0.3431], ["H", 0.6667, 0.6667, 0.3431], ["H", 0.6667, 0.1667, 0.3431], ["H", 0.8333, 0.5, 0.3431], ["H", 0.0, 0.8333, 0.3431], ["H", 1.0, 0.3333, 0.3431], ["Ga", 0.0017, 0.498, 0.9971], ["Ga", 0.1666, 0.8323, 0.9978], ["Ga", 0.0086, 0.0068, 0.9996], ["Ga", 0.1717, 0.3338, 0.9999], ["Ga", 0.3363, 0.6695, 0.0004], ["Ga", 0.3343, 0.1658, 0.999], ["Ga", 0.4988, 0.5025, 0.0108], ["Ga", 0.6688, 0.8364, 0.0008], ["Ga", 0.5007, 0.9957, 0.9975], ["Ga", 0.6709, 0.3319, 0.0006], ["Ga", 0.8305, 0.6642, 0.0001], ["Ga", 0.8355, 0.1655, 0.9986], ["N", 0.167, 0.666, 0.0127], ["N", 0.3353, 0.9999, 0.0124], ["N", 0.1739, 0.1705, 0.0147], ["N", 0.3319, 0.5021, 0.0156], ["N", 0.5019, 0.8342, 0.0144], ["N", 0.5018, 0.3342, 0.0138], ["N", 0.6676, 0.6697, 0.0153], ["N", 0.8384, 0.0012, 0.0135], ["N", 0.6663, 0.1628, 0.0131], ["N", 0.8368, 0.4994, 0.0136], ["N", 0.9999, 0.8338, 0.0126], ["N", 0.0035, 0.333, 0.0126], ["Ga", 0.1657, 0.6665, 0.0546], ["Ga", 0.3337, 0.9992, 0.0545], ["Ga", 0.1675, 0.1671, 0.0557], ["Ga", 0.3299, 0.5003, 0.0572], ["Ga", 0.5001, 0.8341, 0.0556], ["Ga", 0.5, 0.3302, 0.0564], ["Ga", 0.6699, 0.6702, 0.0571], ["Ga", 0.8348, 0.0012, 0.0552], ["Ga", 0.6663, 0.1647, 0.0549], ["Ga", 0.8348, 0.5, 0.0551], ["Ga", 0.0009, 0.8341, 0.0547], ["Ga", 0.9999, 0.3335, 0.0546], ["N", 0.0, 0.5, 0.0694], ["N", 0.1667, 0.8333, 0.0694], ["N", 0.0, 0.0, 0.0694], ["N", 0.1667, 0.3333, 0.0694], ["N", 0.3333, 0.6667, 0.0694], ["N", 0.3333, 0.1667, 0.0694], ["N", 0.5, 0.5, 0.0694], ["N", 0.6667, 0.8333, 0.0694], ["N", 0.5, 0.0, 0.0694], ["N", 0.6667, 0.3333, 0.0694], ["N", 0.8333, 0.6667, 0.0694], ["N", 0.8333, 0.1667, 0.0694], ["Ga", 0.0, 0.5, 0.1113], ["Ga", 0.1667, 0.8333, 0.1113], ["Ga", 0.0, 0.0, 0.1113], ["Ga", 0.1667, 0.3333, 0.1113], ["Ga", 0.3333, 0.6667, 0.1113], ["Ga", 0.3333, 0.1667, 0.1113], ["Ga", 0.5, 0.5, 0.1113], ["Ga", 0.6667, 0.8333, 0.1113], ["Ga", 0.5, 0.0, 0.1113], ["Ga", 0.6667, 0.3333, 0.1113], ["Ga", 0.8333, 0.6667, 0.1113], ["Ga", 0.8333, 0.1667, 0.1113], ["N", 0.1667, 0.6667, 0.125], ["N", 0.3333, 1.0, 0.125], ["N", 0.1667, 0.1667, 0.125], ["N", 0.3333, 0.5, 0.125], ["N", 0.5, 0.8333, 0.125], ["N", 0.5, 0.3333, 0.125], ["N", 0.6667, 0.6667, 0.125], ["N", 0.8333, 1.0, 0.125], ["N", 0.6667, 0.1667, 0.125], ["N", 0.8333, 0.5, 0.125], ["N", 0.0, 0.8333, 0.125], ["N", 1.0, 0.3333, 0.125], ["Ga", 0.1667, 0.6667, 0.167], ["Ga", 0.3333, 1.0, 0.167], ["Ga", 0.1667, 0.1667, 0.167], ["Ga", 0.3333, 0.5, 0.167], ["Ga", 0.5, 0.8333, 0.167], ["Ga", 0.5, 0.3333, 0.167], ["Ga", 0.6667, 0.6667, 0.167], ["Ga", 0.8333, 1.0, 0.167], ["Ga", 0.6667, 0.1667, 0.167], ["Ga", 0.8333, 0.5, 0.167], ["Ga", 0.0, 0.8333, 0.167], ["Ga", 1.0, 0.3333, 0.167], ["N", 0.0, 0.5, 0.1807], ["N", 0.1667, 0.8333, 0.1807], ["N", 0.0, 0.0, 0.1807], ["N", 0.1667, 0.3333, 0.1807], ["N", 0.3333, 0.6667, 0.1807], ["N", 0.3333, 0.1667, 0.1807], ["N", 0.5, 0.5, 0.1807], ["N", 0.6667, 0.8333, 0.1807], ["N", 0.5, 0.0, 0.1807], ["N", 0.6667, 0.3333, 0.1807], ["N", 0.8333, 0.6667, 0.1807], ["N", 0.8333, 0.1667, 0.1807], ["Ga", 0.0, 0.5, 0.2226], ["Ga", 0.1667, 0.8333, 0.2226], ["Ga", 0.0, 0.0, 0.2226], ["Ga", 0.1667, 0.3333, 0.2226], ["Ga", 0.3333, 0.6667, 0.2226], ["Ga", 0.3333, 0.1667, 0.2226], ["Ga", 0.5, 0.5, 0.2226], ["Ga", 0.6667, 0.8333, 0.2226], ["Ga", 0.5, 0.0, 0.2226], ["Ga", 0.6667, 0.3333, 0.2226], ["Ga", 0.8333, 0.6667, 0.2226], ["Ga", 0.8333, 0.1667, 0.2226], ["N", 0.1667, 0.6667, 0.2364], ["N", 0.3333, 1.0, 0.2364], ["N", 0.1667, 0.1667, 0.2364], ["N", 0.3333, 0.5, 0.2364], ["N", 0.5, 0.8333, 0.2364], ["N", 0.5, 0.3333, 0.2364], ["N", 0.6667, 0.6667, 0.2364], ["N", 0.8333, 1.0, 0.2364], ["N", 0.6667, 0.1667, 0.2364], ["N", 0.8333, 0.5, 0.2364], ["N", 0.0, 0.8333, 0.2364], ["N", 1.0, 0.3333, 0.2364], ["H", 0.3333, 1.0, 0.2582], ["H", 0.1667, 0.1667, 0.2582], ["H", 0.3333, 0.5, 0.2582], ["H", 0.5, 0.8333, 0.2582], ["H", 0.6667, 0.6667, 0.2582], ["H", 0.6667, 0.1667, 0.2582], ["H", 0.8333, 0.5, 0.2582], ["H", 0.0, 0.8333, 0.2582], ["H", 1.0, 0.3333, 0.2582], ["O", 0.1395, 0.6379, 0.6906], ["La", 0.6862, 0.6851, 0.8789], ["La", 0.5677, 0.4627, 0.9417], ["O", 0.5598, 0.1755, 0.8944], ["La", 0.745, 0.8897, 0.8044], ["O", 0.5088, 0.0079, 0.6403], ["O", 0.6843, 0.1494, 0.7536], ["O", 0.5926, 0.78, 0.8498], ["O", 0.9108, 0.0159, 0.8755], ["Nb", 0.5072, 0.7971, 0.9354], ["O", 0.8908, 0.8352, 0.7792], ["O", 0.9554, 0.0638, 0.7056], ["O", 0.1531, 0.3029, 0.6447], ["O", 0.8996, 0.1288, 0.7888], ["Nb", 0.1298, 0.5425, 0.7954], ["La", 0.8657, 0.9983, 0.929], ["O", 0.9556, 0.431, 0.7748], ["La", 0.352, 0.8112, 0.6675], ["O", 0.81, 0.4256, 0.6831], ["O", 0.5375, 0.2035, 0.8243], ["O", 0.1323, 0.7343, 0.7848], ["La", 0.4649, 0.6493, 0.7463], ["O", 0.528, 0.6506, 0.9188], ["La", 0.7761, 0.2343, 0.8024], ["O", 0.609, 0.4778, 0.8541], ["O", 0.3478, 0.7698, 0.9105], ["O", 0.0695, 0.2459, 0.9144], ["O", 0.6045, 0.9965, 0.8116], ["O", 0.9101, 0.636, 0.7403], ["La", 0.1949, 0.6866, 0.8644], ["O", 0.9923, 0.5418, 0.8296], ["La", 0.9603, 0.6672, 0.9301], ["O", 0.9932, 0.533, 0.6373], ["O", 0.7296, 0.4951, 0.9089], ["O", 0.6884, 0.8945, 0.747], ["O", 0.8192, 0.2285, 0.8547], ["La", 0.895, 0.6475, 0.7946], ["O", 0.5329, 0.2707, 0.7109], ["O", 0.9083, 0.7845, 0.8464], ["O", 0.9876, 0.5007, 0.8973], ["O", 0.8281, 0.1603, 0.9597], ["La", 0.4107, 0.2279, 0.8656], ["La", 0.7843, 0.9942, 0.6701], ["O", 0.2328, 0.4888, 0.8725], ["La", 0.763, 0.2704, 0.9291], ["O", 0.1607, 0.0871, 0.8538], ["La", 0.411, 0.5578, 0.8296], ["La", 0.8007, 0.4317, 0.8644], ["O", 0.1621, 0.0543, 0.91], ["O", 0.6361, 0.0778, 0.6964], ["O", 0.9979, 0.4897, 0.9576], ["Nb", 0.026, 0.9236, 0.8732], ["La", 0.0547, 0.2556, 0.8594], ["O", 0.5108, 0.7947, 0.7015], ["La", 0.7938, 0.3891, 0.7318], ["La", 0.1608, 0.0829, 0.673], ["O", 0.379, 0.1948, 0.6436], ["La", 0.3252, 0.971, 0.9262], ["O", 0.0461, 0.0579, 0.9616], ["La", 0.1544, 0.7369, 0.7342], ["La", 0.9448, 0.6736, 0.6684], ["O", 0.8882, 0.8153, 0.9068], ["La", 0.5927, 0.001, 0.8643], ["Nb", 0.4138, 0.3193, 0.7291], ["O", 0.3584, 0.6612, 0.9618], ["O", 0.4143, 0.8828, 0.7486], ["O", 0.2262, 0.3584, 0.9619], ["O", 0.364, 0.9328, 0.8513], ["O", 0.341, 0.1777, 0.9592], ["O", 0.6476, 0.8162, 0.639], ["O", 0.6906, 0.4099, 0.7853], ["O", 0.1584, 0.8292, 0.9587], ["La", 0.0299, 0.2313, 0.748], ["O", 0.9727, 0.9815, 0.643], ["O", 0.6419, 0.9524, 0.9118], ["Nb", 0.4952, 0.3015, 0.7954], ["O", 0.4844, 0.9587, 0.9584], ["O", 0.9678, 0.3377, 0.7178], ["O", 0.7311, 0.5824, 0.6365], ["O", 0.5511, 0.6775, 0.791], ["Nb", 0.2076, 0.2066, 0.9345], ["La", 0.3758, 0.9352, 0.802], ["O", 0.7842, 0.6368, 0.9625], ["O", 0.1475, 0.4004, 0.8128], ["O", 0.4414, 0.4761, 0.7083], ["O", 0.6512, 0.3211, 0.9617], ["O", 0.3759, 0.3257, 0.8207], ["O", 0.3638, 0.3292, 0.9111], ["O", 0.3433, 0.6396, 0.6409], ["O", 0.3988, 0.1522, 0.7713], ["O", 0.7623, 0.741, 0.6898], ["O", 0.2264, 0.2027, 0.7235], ["La", 0.8938, 0.8495, 0.7299], ["O", 0.1665, 0.8483, 0.643], ["Nb", 0.5945, 0.9834, 0.7325], ["La", 0.1828, 0.4963, 0.9258], ["La", 0.0365, 0.4042, 0.67], ["O", 0.2938, 0.6849, 0.8183], ["O", 0.0964, 0.8798, 0.7034], ["O", 0.2317, 0.5636, 0.7602], ["O", 0.458, 0.4195, 0.7637], ["La", 0.6152, 0.2305, 0.6638], ["La", 0.5644, 0.6184, 0.6661], ["O", 0.1163, 0.8207, 0.8892], ["O", 0.8225, 0.1969, 0.6427], ["O", 0.6646, 0.8388, 0.9617]]}, "definitions": "The barrier for holes is the channel's valence edge less the insulator's, and that for electrons is the insulator's conduction edge less the channel's. By our own rule, the glass's valence edge passes over one filled level for every 20 anions, which in oxides usually puts it 0.2 to 0.7 eV under the highest, and with nitrogen can put it further. Its conduction edge passes over up to as many empty levels that are spread over fewer than ten atoms.", "run_times": ["r²SCAN and HSE06 on the channel's crystal (4 atoms): 11 s on 16 vCPUs (Intel Xeon).", "melt, quench and vibrations of the glass with PET-MAD, 6 runs (92 atoms): 1,123 to 1,785 s each on 4 vCPUs (AMD EPYC, Intel Xeon).", "r²SCAN relaxation of the glass in the DFT code, 6 runs (92 atoms): 192 to 1,268 s each on 16 vCPUs (AMD EPYC, Intel Xeon).", "levels of the glass in the DFT code, once with HSE06 and twice with dielectric-dependent PBE0, 6 runs (92 atoms): 231 to 415 s each on 16 vCPUs (AMD EPYC, Intel Xeon).", "melt and quench of the insulator on the channel with PET-MAD, 10 runs (274 atoms): 575 to 4,287 s each on 16 vCPUs (AMD EPYC, Intel Xeon).", "r²SCAN relaxation of the stack in the DFT code, 10 runs (364 atoms): 432 to 1,181 s each on 16 vCPUs (AMD EPYC, Intel Xeon)."]}